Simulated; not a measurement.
{"formula": "Y6Bi3Sb2Se", "space_group": "C2/m", "property": "plasma frequency and Fermi velocity", "method": {"name": "r²SCAN+rVV10", "program": "The DFT code and BoltzTraP2 26.3.1", "known_error": "In our tests on 28 metals, its plasma frequencies missed the measured ones by 13% in the median and were mostly too high, most of all in the magnets Fe and FeSn, at 1.7 and 2.6 times the measured."}, "notes": ["BoltzTraP2 interpolated the bands from 429 irreducible k-points. The sums over the Fermi surface are at 300 K, without spin–orbit coupling. The plasma frequency is Drude's, unscreened. All electrons are taken to have one mean free path λ, which isn't calculated. Correlations that make electrons heavier are left out."], "values": {"plasma_frequency_eV": 2.94, "rms_fermi_velocity_1e5_m_per_s": 6.91, "resistivity_times_mean_free_path_1e-16_ohm_m2": 40.3, "lowest_plasma_frequency_eV": 2.71, "highest_plasma_frequency_eV": 3.11, "resistivity_times_mean_free_path_along_best_axis_1e-16_ohm_m2": 36.2, "resistivity_times_mean_free_path_along_worst_axis_1e-16_ohm_m2": 47.5}, "structure": {"cell": {"a": 19.02, "b": 4.363, "c": 8.733, "beta": 103.4}, "sites": [["Y", "4i", 0.1625, 0, 0.5845], ["Y", "4i", 0.1677, 0, 0.0804], ["Y", "4i", 0.4996, 0, 0.2567], ["Bi", "2a", 0, 0, 0], ["Bi", "4i", 0.3328, 0, 0.6651], ["Sb", "4i", 0.3346, 0, 0.1688], ["Se", "2c", 0, 0, 0.5]], "relaxed_in": "r²SCAN+rVV10", "starting_structure": "a calculated one from the Alexandria database"}, "ground_state": {"method": "r²SCAN+rVV10", "program": "dft", "energy_above_hull_meV_per_atom": 9, "magnetic_order": "none"}, "notes_on_the_results": {"notes": ["The plasma frequency is 3.11 eV along b, 2.98 at 3° from the normal to the ab plane and 2.71 at 3° from a, with a root mean square of 2.94. On their own k-mesh, these sums have 0.20 states per eV and atom at the Fermi level.", "The resistivity times λ is 36.2 × 10⁻¹⁶ Ω m² along b, 38.7 at 2° from the normal to the ab plane and 47.5 at 2° from a, with a harmonic mean of 40.3."]}, "run_times": {"this_property": ["r²SCAN+rVV10 single point with band energies, 5 runs (12 atoms, 135 k-points): from 11 s (bands at 69 k-points) to 29 s (bands at 320 k-points) on 16 vCPUs (AMD EPYC), summing to 1.8 min.", "BoltzTraP2, band interpolation and Boltzmann transport, 3 runs (12 atoms, 5 bands): from 4 s (69 irreducible k-points) to 7 s (429 irreducible k-points) on 4 vCPUs (Intel Xeon), summing to 16 s.", "Together these used 30 vCPU-minutes."]}}